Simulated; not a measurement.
{"series": "cyclo[C(CH3)(SiCl2)CHCHCHCH]*, on the clean faces of conductors", "what_changes": "the face", "about": "These values are gathered from the members' own records, and the series may have further members that aren't given here. A pair of members is compared in the methods that have both. The methods disagree on it if two put it in opposite orders, each by more than any stated margin, and it's otherwise too close to tell if one is within that margin. Signs are counted likewise. A percentage is null where the mean size is within the margin. Agreement between methods doesn't show that they're right.", "quantities": [{"quantity": "the energy of 6 CH4(g) + SiH4(g) + 2 HCl(g) → cyclo[C(CH3)(SiCl2)CHCHCHCH]* + 11.5 H2(g), in eV", "methods_and_checks": ["Plane-wave PAW DFT. rev-vdW-DF2 made the structures and vibrations, from starts that learned potentials proposed, and r²SCAN+rVV10, optB88-vdW and RPBE are single points on those structures. optB88-vdW is close kin to rev-vdW-DF2, so their agreement shows little, and RPBE has no dispersion, so it binds large fragments too weakly. A star marks what is adsorbed. Each fragment is alone in its cell on a clean face, where a film that grows is crowded and rough. Energies are electronic, with no zero-point energy unless they say so. Against 9 binding energies of H, O and small molecules on Ru, Rh and Ir, derived from measurements, the mean absolute error was 0.33 eV (29% of the mean size) in rev-vdW-DF2, 0.49 (43%) in r²SCAN+rVV10, 0.33 (29%) in optB88-vdW and 0.29 (25%) in RPBE. In rev-vdW-DF2, all of them were too strong. RPBE's error is mostly that of NH₃ and two alkanes, which it binds too weakly or not at all. In rev-vdW-DF2, 7 differences between them of over 0.2 eV (0.61 on average) were 25% off, and 100% had the right sign. So rev-vdW-DF2 missed our pass mark (0.2 eV and 25%, with differences under 50% off and 85% right in sign). Trends between faces are barely tested. No measured case had a halogen, a precursor or a large ligand, or was on Mo or a compound."], "members": [{"member": "HfSi(210)", "rev-vdW-DF2": 2.58, "r²SCAN+rVV10": 3.4, "optB88-vdW": 2.55, "RPBE": 5.67}, {"member": "PtSi(011)", "rev-vdW-DF2": 2.35, "r²SCAN+rVV10": 2.79, "optB88-vdW": 2.26, "RPBE": 5.26}, {"member": "ScSi(010)", "note": "In DFT 2 of its 5 starts didn't stay whole, and the lowest of those became [CH3][C]12[CH][CH][CH][CH]1[Si]2[Cl]* + Cl*, so this minimum may be a high and short-lived one, whose energy is no guide to how strongly the face binds it.", "rev-vdW-DF2": 2.47, "r²SCAN+rVV10": 3.28, "optB88-vdW": 2.24, "RPBE": 5.08}, {"member": "ZrSi₂(021)", "rev-vdW-DF2": 3.4, "r²SCAN+rVV10": 4.06, "optB88-vdW": 3.35, "RPBE": 6.28}], "agreement": {"margin": 0.05, "all methods but RPBE": {"on_each_member's_sign": {"agree": 4, "disagree": 0}, "on_each_pair's_order": {"agree": 5, "disagree": 0, "too_close_to_tell": 1}}, "all methods": {"on_each_member's_sign": {"agree": 4, "disagree": 0}, "on_each_pair's_order": {"agree": 5, "disagree": 1}}, "r²SCAN+rVV10 against rev-vdW-DF2": {"on_each_member's_sign": {"agree": 4, "disagree": 0}, "on_each_pair's_order": {"agree": 6, "disagree": 0}, "mean_difference": 0.682, "mean_absolute_difference_as_percent_of_the_mean_size": 25.3, "mean_absolute_difference_in_changes_between_members_as_percent_of_their_mean_size": 39.6}, "optB88-vdW against rev-vdW-DF2": {"on_each_member's_sign": {"agree": 4, "disagree": 0}, "on_each_pair's_order": {"agree": 5, "disagree": 0, "too_close_to_tell": 1}, "mean_difference": -0.1, "mean_absolute_difference_as_percent_of_the_mean_size": 3.7, "mean_absolute_difference_in_changes_between_members_as_percent_of_their_mean_size": 19.6}, "RPBE against rev-vdW-DF2": {"on_each_member's_sign": {"agree": 4, "disagree": 0}, "on_each_pair's_order": {"agree": 5, "disagree": 1}, "mean_difference": 2.87, "mean_absolute_difference_as_percent_of_the_mean_size": 106.4, "mean_absolute_difference_in_changes_between_members_as_percent_of_their_mean_size": 45.1}}}]}